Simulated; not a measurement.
{"film": "amorphous In–Ga oxide (In:Ga = 1:2)", "defect": "one added H", "method": "Plane-wave PAW DFT in VASP 6.6.1, with the potentials In_d, Ga_d_GW, Zn, O and H, at 450 eV, in a periodic amorphous cell of about 72 metal atoms, made self-consistent at the one k-point (¼, ¼, ¼). Each run begins with a rough one in PBEsol, which in a charged cell gives a BRMIX warning, as it starts from neutral atoms. Every run is a single point at a structure that r²SCAN relaxed in our DFT code, in a cell that a learned potential had quenched. A defect's structure is a minimum from a search about one site. It needn't be the lowest there, nor its charge the stable one. The cell has one defect for about 100 O, and a uniform background cancels any charge. Its O are matched to the perfect film's by the least movement, which also names any vacant site, and a distance from the defect is from the nearest of that site and its H. The O K edge is the absorption of X-rays by one O's 1s electron, in the dipole approximation, as the mean of three polarisations. The cell is made self-consistent, without spin, with a whole 1s electron or half of one taken from that O and from the cell, in the meta-GGA r²SCAN or LAK. With that density held, the empty levels are found at four special k-points. A line's energy is its level, plus the cost in total energy of the whole hole in the same functional, plus one constant for each method, which puts crystalline ZnO's highest peak at 537.6 eV, the median of seven published spectra, which span 1.1 eV. Lines are Gaussians, 1 eV wide at half height, and there are no vibrations or excitations of a second electron. Everything is for 528 to 548 eV. The edge is where the cross-section first reaches 0.25 Mb, the mean energy is weighted by it, and a peak is a maximum that stands out by 3% of the highest. An initial-state shift is the depth of r²SCAN's 1s level with no hole, less the mean in the perfect cell. For that, the levels of the half of the atoms that lie furthest from the defect are aligned with the perfect cell's. The O is the hydroxyl's, or at a vacancy the one within 4 Å whose level the vacancy changes most, up or down. It's compared with the O at the same site of the perfect film. A film's spectrum would be the mean over all its O. The initial-state shifts aren't corrected for the charged defect's periodic images or background. In, Ga and Zn count as bonded to O within 2.65, 2.35 and 2.5 Å, and to H within 2.45, 2.2 and 2.25, and H to O within 1.3.", "film's_making": "The film is modelled by 8 cubic, periodic and stoichiometric cells of 180 atoms, with no surface and no hydrogen of their own. A learned potential cooled each from a melt, at 10 K/ps from 1,900 to 700 K, at no pressure. r²SCAN relaxed the cells to zero pressure, though a cube keeps a shear stress of about 1 GPa, and aged them: it put a vacancy (neutral, and +2) or a proton at each O, or a hydride beside each metal atom, relaxed, undid that and relaxed again, and kept any form that was over 0.04 eV lower with no O–O or metal–metal bond. A wider search can still find lower ones. A sputtered or ALD film isn't made so, and its structure may differ.", "known_errors": "At three sites in r²SCAN with a whole hole, a 3×3×3 mesh in place of the four k-points changed the cross-section by 1% on average, and moved the edge and peaks by at most 0.1 eV, though a faint peak can come or go. No larger cell was tried, and no second code has repeated a spectrum.", "lab_check": "Six measured peaks of crystalline β-Ga₂O₃, In₂O₃ and Mg(OH)₂ were compared with our nearest ones. On the scale that we had fixed beforehand, from the highest peaks of ZnO and MgO, r²SCAN's with a whole hole were 1.0 eV off on average, or 30% of the peaks' spacing, which misses our bar of 15%. That matched different peaks of MgO, so after seeing the spectra we set the scale here on ZnO alone. On it the miss is 0.5 eV (15%) with a whole hole in either functional, which is no fresh test. Half a hole does as well on the oxides, but gives no separate first peak in the hydroxide. The heights weren't checked, and we found no measured spectrum of a film like these or of a defect.", "series": "O K edges: added H atoms in amorphous In–Ga oxide (In:Ga = 1:2)", "cell": {"name": "cell 4, site 93", "atoms_with_no_defect": "In24 Ga48 O108", "side_Å": 13.1, "film's_density_g/cm³": 5.82}, "charge": "+1", "hydrogen_is": "a hydroxyl", "atoms_within_4_Å_of_the_defect_or_described_below,_by_their_numbers_in_this_cell,_xyz_in_Å": "H 180: 0.00 0.00 0.00; O 146: 0.48 -0.03 -0.84; O 170: -1.54 0.53 1.63; Ga 67: 2.34 0.35 -0.51; O 114: 0.41 -1.95 1.42; O 142: 1.96 0.47 1.43; In 4: -0.79 -0.86 -2.30; O 110: -2.60 -0.33 -1.03; Ga 35: 2.21 -1.38 1.66; Ga 59: -3.07 -0.02 0.75; In 7: -0.78 -1.01 2.94; In 6: -0.99 2.60 1.91; O 135: 0.62 3.27 0.61; O 130: 3.16 -1.26 -0.06; Ga 43: 2.05 2.43 1.53; O 154: 2.67 0.78 -2.34; O 156: 2.97 2.17 -0.16; O 151: 0.22 2.90 -2.38; O 165: -1.69 0.70 -3.31; O 93: 0.88 2.17 3.02; Ga 42: 0.48 -3.74 1.01; O 100: 0.73 -2.10 -3.24", "about_this_form": ["The film doesn't go back once this defect is undone, so its changes include a lasting rearrangement."], "O": "atom 146", "is": "a hydroxyl's O", "neighbours_(and_how_many_O_each_metal_has)": "Ga at 1.92 Å (5 O), In at 2.10 Å (5 O); H at 0.971 Å", "from_the_defect_Å": 0.97, "in_the_perfect_film": "Ga at 1.77 Å (4 O), In at 2.01 Å (5 O)", "moved_from_there_Å": 0.14, "initial-state_shift_in_r²SCAN_eV": 0.76, "of_which_the_change_from_the_perfect_film_eV": 1.72, "absorption_in_the_perfect_film": {"cross-section_in_Mb_at_every_0.5_eV_from_528_eV": {"r²SCAN, whole hole": "0.00 0.00 0.00 0.01 0.08 0.21 0.37 0.53 0.63 0.64 0.64 0.65 0.69 0.74 0.75 0.67 0.58 0.59 0.69 0.81 0.79 0.62 0.51 0.45 0.45 0.48 0.47 0.42 0.39 0.36 0.34 0.32 0.31 0.30 0.32 0.34 0.33 0.34 0.36 0.37 0.35", "r²SCAN, half a hole": "0.00 0.00 0.01 0.03 0.10 0.22 0.39 0.51 0.55 0.58 0.61 0.65 0.74 0.81 0.87 0.78 0.69 0.71 0.84 0.99 0.98 0.85 0.68 0.60 0.61 0.61 0.56 0.53 0.50 0.45 0.42 0.38 0.35 0.37 0.40 0.38 0.38 0.40 0.41 0.39 0.39", "LAK, whole hole": "0.00 0.00 0.00 0.02 0.11 0.24 0.36 0.52 0.62 0.64 0.65 0.65 0.69 0.74 0.75 0.66 0.58 0.59 0.69 0.83 0.77 0.58 0.49 0.43 0.43 0.46 0.45 0.39 0.35 0.34 0.32 0.31 0.29 0.29 0.32 0.34 0.34 0.34 0.35 0.35 0.34"}, "peaks_in_eV_(and_Mb)": {"r²SCAN, whole hole": "534.8 (0.75), 537.7 (0.83), 540.7 (0.48)", "r²SCAN, half a hole": "534.9 (0.87), 537.7 (1.01)", "LAK, whole hole": "534.8 (0.75), 537.6 (0.84), 540.7 (0.47)"}, "edge_eV": {"r²SCAN, whole hole": 530.62, "r²SCAN, half a hole": 530.58, "LAK, whole hole": 530.55}, "mean_energy_eV": {"r²SCAN, whole hole": 538.1, "r²SCAN, half a hole": 538.35, "LAK, whole hole": 538.01}}, "absorption_with_the_defect": {"cross-section_in_Mb_at_every_0.5_eV_from_528_eV": {"r²SCAN, whole hole": "0.00 0.00 0.00 0.00 0.00 0.00 0.00 0.00 0.01 0.06 0.16 0.27 0.35 0.45 0.54 0.67 1.07 1.69 1.80 1.40 1.04 0.88 0.79 0.66 0.61 0.64 0.61 0.56 0.52 0.45 0.38 0.32 0.28 0.31 0.35 0.37 0.37 0.34 0.33 0.36 0.39", "r²SCAN, half a hole": "0.00 0.00 0.00 0.00 0.00 0.00 0.00 0.00 0.02 0.07 0.18 0.28 0.32 0.32 0.33 0.41 0.53 0.66 0.88 1.21 1.47 1.58 1.43 1.08 0.94 0.97 0.94 0.86 0.75 0.62 0.48 0.37 0.35 0.39 0.43 0.46 0.43 0.39 0.39 0.41 0.41", "LAK, whole hole": "0.00 0.00 0.00 0.00 0.00 0.00 0.00 0.00 0.01 0.07 0.16 0.25 0.36 0.49 0.60 0.72 1.14 1.76 1.74 1.32 0.97 0.81 0.73 0.64 0.61 0.62 0.57 0.53 0.50 0.45 0.38 0.33 0.29 0.30 0.33 0.35 0.35 0.33 0.31 0.35 0.39"}, "peaks_in_eV_(and_Mb)": {"r²SCAN, whole hole": "536.8 (1.84)", "r²SCAN, half a hole": "538.5 (1.58), 545.5 (0.46)", "LAK, whole hole": "536.7 (1.85)"}, "edge_eV": {"r²SCAN, whole hole": 533.41, "r²SCAN, half a hole": 533.33, "LAK, whole hole": 533.51}, "mean_energy_eV": {"r²SCAN, whole hole": 539.27, "r²SCAN, half a hole": 540.03, "LAK, whole hole": 539.19}}, "change_from_the_perfect_film_eV": {"edge": {"r²SCAN, whole hole": 2.8, "r²SCAN, half a hole": 2.75, "LAK, whole hole": 2.96}, "mean energy": {"r²SCAN, whole hole": 1.17, "r²SCAN, half a hole": 1.68, "LAK, whole hole": 1.18}}, "run_times": ["r²SCAN ground state, with core levels and field gradients, in VASP, 2 runs (180 to 181 atoms): 537 to 738 s each on 16 vCPUs (AMD EPYC).", "r²SCAN single point with a core hole, and its absorption at that density, in VASP, 2 runs (180 to 181 atoms): 1,842 to 2,027 s each on 16 vCPUs (AMD EPYC, Intel Xeon).", "r²SCAN single point with half a core hole, and its absorption at that density, in VASP, 2 runs (180 to 181 atoms): 1,926 to 2,498 s each on 16 vCPUs (AMD EPYC, Intel Xeon).", "LAK single point with a core hole, and its absorption at that density, in VASP, 2 runs (180 to 181 atoms): 2,149 to 2,195 s each on 16 vCPUs (AMD EPYC, Intel Xeon).", "LAK ground state, with core levels and field gradients, in VASP, 2 runs (180 to 181 atoms): 792 to 839 s each on 16 vCPUs (AMD EPYC, Intel Xeon)."]}